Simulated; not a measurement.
{"formula": "RbTl2LaCl6", "space_group": "R3", "property": "refractive index and optical absorption", "method": {"name": "r²SCAN with spin–orbit coupling, by independent particles, with the shift that would give HSE06's gap without the coupling, and without excitons, local fields or phonons", "program": "dft", "known_error": "In our tests it missed 15 measured gaps of compounds of Tl, Pb or Bi by 0.4 eV on average, mostly too low, and eight refractive indices were 4% too high."}, "notes": ["Each transition is smeared by 0.1 eV, which limits how well an onset is placed.", "r²SCAN misplaces the f levels of La, so the transitions from or to them are unreliable.", "In our tests on five halides of Tl or Pb, HSE06's gap with the coupling was 0.4 to 1.0 eV narrower than the measured one.", "The remaining notes are on the crystal's structure and ground state.", "Without spin–orbit coupling, the gap in r²SCAN+rVV10 of a halide of Tl or Pb is typically about 10% too narrow.", "With spin–orbit coupling a gap in r²SCAN+rVV10 is usually too narrow, so it needn't be nearer the real one than the gap without."], "caution": "The crystal's structure or ground state is in some doubt; see the notes after the results.", "structure": {"cell": {"a": 8.025, "c": 18.564}, "sites": [["Rb", "3a", 0, 0, 0], ["Tl", "3a", 0, 0, 0.2264], ["Tl", "3a", 0, 0, 0.7417], ["La", "3a", 0, 0, 0.5168], ["Cl", "9b", -0.0044, 0.2622, 0.6157], ["Cl", "9b", 0.0602, 0.7231, 0.1127]], "relaxed_in": "r²SCAN+rVV10", "starting_structure": "a calculated one from the Alexandria database"}, "values": {"refractive_index_at_long_wavelengths": 1.77, "electronic_permittivity": 3.13, "refractive_index_at_589_nm": 1.81, "refractive_index_at_589_nm_by_polarisation": {"across c": 1.82, "along c": 1.79}, "birefringence_at_long_wavelengths": 0.025, "birefringence_at_589_nm": 0.028, "abbe_number": 29, "onset_of_direct_absorption_at_1_per_μm_eV": 5.31, "onset_above_band_gap_eV": 0.26, "onset_of_direct_absorption_at_10_per_μm_eV": 5.39, "direct_absorption_at_589_nm_per_μm": 0, "efficiency_of_an_ideal_solar_cell_0.5_μm_thick_by_direct_absorption_percent": 0.0}, "ground_state": {"method": "r²SCAN+rVV10", "program": "dft", "energy_above_hull_meV_per_atom": 83, "magnetic_order": "none"}, "notes_on_the_results": {"notes": ["Every transition is moved up by 0.92 eV, which without the coupling would make the least direct gap 5.45 eV, as in HSE06. The coupling narrows r²SCAN's least direct gap by 0.14 eV, to 4.38 eV, which the shift makes 5.31 eV. It narrows r²SCAN's band gap by 0.21 eV, and the same change turns the 5.25 eV in HSE06 into 5.05 eV.", "Up to 12 eV, the mean ε₂, smoothed by 0.1 eV, has peaks of 2.5 at 5.7 eV, 5.1 at 7.7 eV and 4.1 at 9.7 eV.", "Without the coupling, by the same functional and shift, absorption would reach 1 per μm at 5.45 eV, which is 0.20 eV above its band gap of 5.25 eV; the index at 589 nm would be 1.79; the Abbe number would be 31.0; a film's efficiency would be 0.0%.", "HSE06's own gap with the coupling is 4.90 eV, where this spectrum takes 5.05.", "The remaining notes are on the crystal's structure and ground state.", "The crystal's relaxation moved far from the starting structure."]}, "run_times": {"this_property": ["r²SCAN single point, 2 runs (10 atoms): 4 s (3×3×3 k-mesh) and 8 s (5×5×5 k-mesh) on 4 vCPUs (AMD EPYC).", "r²SCAN single point with band energies, 2 runs (10 atoms, 3×3×3 k-mesh): 7 s (bands at 18 k-points) and 11 s (bands at 47 k-points) on 4 vCPUs (AMD EPYC).", "HSE06 single point with band energies (10 atoms, 16 k-points, bands at 3 k-points): 11 s on 16 vCPUs (AMD EPYC).", "r²SCAN+SOC single point with band energies (10 atoms, 3×3×3 k-mesh, with a search for the band edges over many further k-points): 11 s on 16 vCPUs (Intel Xeon).", "r²SCAN+SOC single point with independent-particle optics (10 atoms, 4×4×4 k-mesh, 12×12×12 k-mesh for the optics, 232 bands): 4.0 min on 16 vCPUs (AMD EPYC).", "r²SCAN single point with independent-particle optics (10 atoms, 4×4×4 k-mesh, 12×12×12 k-mesh for the optics, 116 bands): 1.9 min on 16 vCPUs (Intel Xeon).", "r²SCAN single point with independent-particle optics (10 atoms, 4×4×4 k-mesh, 116 bands, k·p interpolation between the k-points): 22 s on 4 vCPUs (AMD EPYC).", "Together these used 1.7 vCPU-hours."]}}